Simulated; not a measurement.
{"formula": "Au2AsTe", "space_group": "Cm", "property": "Mössbauer parameters", "of": {"nucleus": "197Au"}, "method": {"name": "r²SCAN+rVV10", "program": "dft", "known_error": "Those of linear gold(I) were 11 to 38% too small, and those of square-planar gold(III) up to 1.9 mm/s off, most of all where the measured one is near zero."}, "notes": ["Spin–orbit coupling is left out, which can move the gradients at and beside Au and Te. In our tests it moved some heavy elements' by next to nothing, and Bi's in Bi₂Se₃ by over half.", "The line was fitted to shifts from −1.47 to +2.45 mm/s, so one outside that range may be further off."], "values": {"sites": {"Au1": {"isomer_shift_mm_per_s": null, "quadrupole_splitting_mm_per_s": 2.94, "Vzz_1e21_V_per_m2": 26.4, "asymmetry": 0.55, "Vzz_axis": "at 89° to its shortest bond (to Te)"}, "Au2": {"isomer_shift_mm_per_s": null, "quadrupole_splitting_mm_per_s": -3.61, "Vzz_1e21_V_per_m2": -31.4, "asymmetry": 0.73, "Vzz_axis": "along b"}}}, "structure": {"cell": {"a": 7.815, "b": 4.171, "c": 6.46, "beta": 116.73}, "sites": [["Au", "2a", 0, 0, 0], ["Au", "2a", 0.2796, 0, 0.7646], ["As", "2a", 0.606, 0, 0.5795], ["Te", "2a", 0.7108, 0, 0.2457]], "relaxed_in": "r²SCAN+rVV10", "starting_structure": "a calculated one from the Alexandria database"}, "ground_state": {"method": "r²SCAN+rVV10", "program": "dft", "energy_above_hull_meV_per_atom": 87, "magnetic_order": "none"}, "notes_on_the_results": {"notes": ["The parameters are for atoms at rest. Velocities are for the γ ray of 77.3 keV. The splitting has the sign of eQVzz, for the ground level's tabulated quadrupole moment Q of +547 mb (Stone, IAEA, INDC(NDS)-0833, 2021). A site's number counts its element's sites in the structure's order.", "At Au1 the isomer shift comes out as +1.68 mm/s.", "At Au2 the isomer shift comes out as +3.06 mm/s.", "By Löwdin's projections in the DFT code, Au1's d orbitals hold 9.68 electrons, and dxy + dx²−y² − (dxz + dyz)/2 − dz² is −0.15, with z along the axis of Vzz; Au2's d orbitals hold 9.62 electrons, and dxy + dx²−y² − (dxz + dyz)/2 − dz² is +0.14, with z along the axis of Vzz. These counts move charge from anions to cations, so they compare only between sites with like neighbours, and to about 0.03 electron. A positive imbalance makes Vzz more positive, but uneven p orbitals, which aren't counted, often outweigh it.", "The isomer shift is against a source in Pt, from the density at the nucleus by a straight line that is fitted to the measured shifts of 12 sites. It misses those by nearly a fifth of their range, so the shift isn't given as a value."]}, "run_times": {"this_property": ["r²SCAN+rVV10 single point with electric field gradients (4 atoms, 10,800 k-points): 2.5 min on 16 vCPUs (Intel Xeon).", "r²SCAN+rVV10 single point with electric field gradients on a coarser k-mesh as a check (4 atoms, 4,224 k-points): 86 s on 4 vCPUs (Intel Xeon).", "r²SCAN+rVV10 single point (4 atoms, 2,268 k-points): 31 s on 16 vCPUs (AMD EPYC).", "Together these used 53 vCPU-minutes."]}}